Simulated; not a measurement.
{"formula": "InGaVF6", "space_group": "P312", "property": "orbital make-up of the electronic states", "method": {"name": "r²SCAN+U (U = 1 eV on V), with Löwdin's projections of the states", "program": "our DFT code", "known_error": "In our tests on eleven compounds of Cr to Ni, VASP's U, which acts on other orbitals than our DFT code's, gave the d states 1 to 9 points more of the valence edge, in one made the lowest empty state another band's, and moved the d states' centre up by up to 0.4 eV and the anion's p down by up to 0.6 in the five where those were compared, while another choice of orbitals often changes a share by 10 to 60% of itself."}, "notes": ["Our DFT code projects the states on free atoms' orbitals, made orthogonal by Löwdin's method, and our own script averages over energy, so counts and shares are approximate.", "A shell's centre is the mean energy of the middle 80% of its filled states, over all its element's atoms, and its marks are the means around their 10% and 90% points. Its count includes its share of the bonds, so a formally empty shell has one too.", "What a shell has below the lowest energy that is counted, as in the 2s bands of N, O and F, is left out, so its count can be short.", "Energies are from the valence-band top, and states are counted down to −12 eV, or −17 for In 5s and Ga 4s. A shell may have gaps between its marks, so its centre is a mean and needn't be a level. Weight in a distant band can pull a mark far out, and the centre too.", "The U lowers the filled states of the shell that it acts on and raises the empty ones, so these figures depend on its size.", "The shares of the highest filled and the lowest empty state are means over any states that are degenerate with them. Those within 0.3 eV can differ, since a flatter band nearby can outweigh that state.", "The rest of the states lies in shells that aren't named, such as most elements' outer s, or in no orbital, as between the atoms. Most metals' empty p shells aren't projected on, so their neighbours' counts and shares take in part of that weight.", "These states are calculated without spin–orbit coupling, which would split In 5p.", "The remaining notes are on the crystal's structure and ground state.", "In our tests on five chlorides and bromides, the gap in r²SCAN with a U was up to 1.5 eV too narrow. We have tested no fluoride, whose gap may be several eV too narrow.", "r²SCAN+U can choose the wrong magnetic order, or give one to a crystal that really has none."], "caution": "The crystal's structure or ground state is in some doubt; see the notes after the results.", "values": {"filled_shells": {"In 5s": {"electrons_per_atom": 1.9, "centre_eV": -2.71, "lower_mark_eV": -6.8, "upper_mark_eV": -2.1}, "In 5p": {"electrons_per_atom": 0.3, "centre_eV": -6.33, "lower_mark_eV": -7.7, "upper_mark_eV": -4.9}, "Ga 4s": {"electrons_per_atom": 0.4, "centre_eV": -9.38, "lower_mark_eV": -9.4, "upper_mark_eV": -7.8}, "Ga 4p": {"electrons_per_atom": 0.6, "centre_eV": -7.48, "lower_mark_eV": -7.8, "upper_mark_eV": -4.9}, "V 3d": {"electrons_per_atom": 3.4, "centre_eV": -0.65, "lower_mark_eV": -6.4, "upper_mark_eV": 0.0}, "F 2p": {"electrons_per_atom": 5.6, "centre_eV": -6.19, "lower_mark_eV": -7.9, "upper_mark_eV": -5.3}}, "shares_within_0.3_eV_of_the_valence_band_top_percent": {"V 3d": 92, "F 2p": 7}, "shares_within_0.3_eV_of_the_conduction_band_bottom_percent": {"In 5p": 71, "Ga 4s": 7, "F 2p": 5, "V 3d": 3, "Ga 4p": 2, "In 5s": 1, "the rest": 12}, "shares_of_the_highest_filled_state_percent": {"V 3d": 91, "F 2p": 8}, "shares_of_the_lowest_empty_state_percent": {"In 5p": 67, "Ga 4s": 8, "F 2p": 5, "V 3d": 2, "Ga 4p": 1, "the rest": 16}}, "structure": {"cell": {"a": 5.356, "c": 5.915}, "sites": [["In", "1a", 0, 0, 0], ["Ga", "1d", "1/3", "2/3", 0.5], ["V", "1f", "2/3", "1/3", 0.5], ["F", "6l", 0.0262, 0.384, 0.3212]], "relaxed_in": "r²SCAN+U (U = 1 eV on V)", "starting_structure": "a calculated one from the Alexandria database"}, "ground_state": {"method": "r²SCAN+U", "program": "our DFT code", "energy_above_hull_meV_per_atom": 40, "magnetic_order": "antiferromagnetic", "kind_of_order_is_decided_in_this_method": false}, "notes_on_the_results": {"notes": ["The remaining notes are on the crystal's structure and ground state.", "The magnetic order is undecided, since the lowest states are too close to rank with confidence.", "The gap depends on the order: in r²SCAN+U and on the same k-points, another state, with a net moment of 3.0 μB per formula unit, has a gap that is 0.07 eV narrower."]}, "run_times": {"this_property": ["Our DFT code, r²SCAN+U single point with density of states (18 atoms, 6×6×6 k-mesh, 12×12×12 k-mesh for the density of states, spin-polarised): 2.9 min on 16 vCPUs (AMD EPYC)."]}}